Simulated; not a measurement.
{"formula": "RbCrMo2O8", "space_group": "P-3", "property": "magnetic ground state among collinear orders", "method": {"name": "r²SCAN+U (U = 1 eV on Cr and 2.7 eV on Mo)", "program": "dft", "known_error": "On oxides and halides with a U in our tests, it told rightly whether a magnet has a net moment or is an antiferromagnet in 158 of 184, missed measured ordered moments by 0.3 μB on average, and gave an order to 10 of 11 that really have none. Its competing phases and elements may have used any of our builds. Put on one zero, their energies agreed within 0.13 meV per atom in nine of ten, but about one magnetic run in fifty ended in another state."}, "notes": ["The moments are spins alone, and a site's is that within a sphere whose radius is about 0.4 of its atom's shortest bond.", "In our tests on oxides, the gap in r²SCAN with a U missed measured ones by 0.5 eV on average, and was about as often too wide as too narrow."], "caution": "Some of these results are doubtful; see the notes after them.", "structure": {"cell": {"a": 5.539, "c": 7.595}, "sites": [["Rb", "1a", 0, 0, 0], ["Cr", "1b", 0, 0, 0.5], ["Mo", "2d", "1/3", "2/3", 0.2776], ["O", "2d", "1/3", "2/3", 0.0507], ["O", "6g", 0.0935, 0.3213, 0.3481]], "relaxed_in": "r²SCAN+U (U = 1 eV on Cr and 2.7 eV on Mo)", "starting_structure": "a calculated one from the Open Quantum Materials Database"}, "values": {"magnetic_order": "ferromagnetic", "kind_of_order_is_decided_in_this_method": false, "net_moment_μB_per_formula_unit": 3.0, "magnetisation_T": 0.17, "site_moments_μB": {"Cr": 2.38}, "list_of_orders": [{"order": "spins opposed in none of the Cr–Cr pairs at 5.54 Å and all at 7.59 Å", "energy_meV_per_magnetic_atom": 0.0}, {"order": "parallel spins", "energy_meV_per_magnetic_atom": 0}, {"order": "spins opposed in 2/3 of the Cr–Cr pairs at 5.54 Å and all at 7.59 Å", "energy_meV_per_magnetic_atom": 1.6}, {"order": "spins opposed in 2/3 of the Cr–Cr pairs at 5.54 Å and half at 7.59 Å", "energy_meV_per_magnetic_atom": 1.6}]}, "ground_state": {"method": "r²SCAN+U", "program": "dft", "energy_above_hull_meV_per_atom": 0}, "notes_on_the_results": {"notes": ["By their coarse meshes of k-points, the list's energies can be several meV off.", "The crystal's relaxation moved far from the starting structure.", "The magnetic order is undecided, since the lowest states are too close to rank with confidence. One of them has opposed spins and no net moment, and the values are for another.", "This is the lowest state found from ten collinear starts. The list's distances and energies, per Cr, are from rougher runs with fewer k-points, on the structure relaxed from parallel spins. With the full k-points, and relaxed only where that promised a gain, the best other state lies within 0.1 meV per Cr of it. In the rougher runs, an opposed order at +1.6 meV per Cr has a gap in r²SCAN+U that is 0.07 eV wider than parallel spins'. The list leaves out further states, from +1.6 up."]}}